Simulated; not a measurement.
{"formula": "Mg4AuIn2", "space_group": "I4/mmm", "property": "phonon-limited electrical resistivity", "method": {"name": "Harmonic phonons and their coupling to the electrons by linear response in PBEsol, with spin–orbit coupling, and then the Boltzmann equation, whose result our own script scales to the converged plasma energy", "program": "dft", "known_error": "In our tests on 16 heavy metals it gave 0.6 to 1.3 times the measured resistivities, and typically 0.85 times."}, "notes": ["The mesh of phonons stands for a supercell 12 Å wide. The electrons' smearing of 0.4 eV, with which the phonons were calculated, can hide a weak charge-density wave. For the sums over the Fermi surface, the phonons and their coupling were interpolated onto a much denser mesh.", "The resistivity that is given without an axis is the inverse of the conductivity's mean over directions, the mean free path is a mean too, and the plasma energy a root mean square.", "In our tests on 19 superconductors, which were without spin–orbit coupling, λ in PBEsol missed the value inferred from experiment by a factor of 1.4 on average.", "It's in PBEsol since we don't run r²SCAN's linear response with spin–orbit coupling."], "caution": "Some of these results are doubtful; see the notes after them.", "values": {"resistivity_300K_microohm_cm": 8.7, "resistivity_by_axis_300K_microohm_cm": {"a": 7.3, "c": 14}, "resistivity_rise_300K_percent_per_K": 0.35, "resistivity_77K_microohm_cm": 1.7, "resistivity_of_8nm_wire_along_best_of_three_axes_300K_microohm_cm": 18, "current_weighted_mean_free_path_300K_nm": 15, "drude_lifetime_300K_fs": 13, "electronic_thermal_conductivity_by_wiedemann_franz_300K_W_per_m_K": 84, "plasma_energy_eV": 6.6, "plasma_energy_by_axis_eV": {"a": 7.2, "c": 5.3}, "root_mean_square_fermi_speed_1e6_m_per_s": 1.06, "states_of_both_spins_at_fermi_level_per_eV_per_atom": 0.33, "electron_phonon_coupling_lambda": 0.35, "transport_electron_phonon_coupling": 0.33, "phonon_energy_below_which_half_of_the_transport_coupling_lies_meV": 10, "phonon_energy_below_which_half_of_the_resistivity_at_77K_lies_meV": 9.3}, "structure": {"cell": {"a": 4.58, "c": 14.794}, "sites": [["Mg", "8g", 0, 0.5, 0.1034], ["Au", "2a", 0, 0, 0], ["In", "4e", 0, 0, 0.2524]], "relaxed_in": "r²SCAN", "starting_structure": "a calculated one from the Alexandria database"}, "ground_state": {"method": "r²SCAN", "program": "dft", "energy_above_hull_meV_per_atom": 9, "magnetic_order": "none"}, "notes_on_the_results": {"notes": ["The values aren't for the structure given, but for the one to which it relaxes again in PBEsol without spin–orbit coupling, where its volume is 0.8% smaller.", "In μΩ cm, the resistivity is 1207 times the transport coupling, λ_tr, over the square of the plasma energy in eV, times 0.97 for how fully 300 K excites the phonons, and times 0.98 for the rest: the current favours the states that scatter least, and the bands change within kT of the Fermi level. The rise with temperature and the value at 77 K are by Ziman's formula, which at 77 K lay 10 to 80% above the full Boltzmann equation in our tests.", "The wire is a square one along a, the best of three directions at right angles, whose walls scatter every electron diffusely. Wires in other directions may differ: in our two tests on cubic metals, they gave up to 7% more in NiAl, and about twice as much in ReO₃.", "The mean free path isn't scaled to the converged plasma energy, and its convergence with the mesh for the Fermi surface wasn't checked. With an eighth of the points on the mesh for the Fermi surface, the resistivity comes out within 1%, and the wire's differs by 1%. The full mesh's density of states is within 3% of the converged one. The phonons' own mesh wasn't refined. The phonons were calculated directly at none of the wavevectors that would double the primitive cell, so an instability there could be missed."]}, "run_times": {"this_property": ["PBEsol single point, 2 runs (7 atoms): 6 s (75 k-points) and 10 s (576 k-points) on 4 vCPUs (Intel Xeon).", "PBEsol relaxation, 2 runs (7 atoms): 19 s (243 k-points, 8 steps) and 22 s (576 k-points, 7 steps) on 4 vCPUs (Intel Xeon).", "PBEsol+SOC DFPT electron–phonon coupling with its ground state, Boltzmann resistivity and Eliashberg equations (7 atoms, 243 k-points, 9-point q-mesh, 4,608-point fine k- and q-mesh): 66 min on 60 vCPUs (Intel Xeon).", "Together these used 66 vCPU-hours."]}}